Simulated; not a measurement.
{"formula": "KCeVS4", "space_group": "P2_1/m", "property": "magnetic ground state among collinear orders", "method": {"name": "r²SCAN+rVV10", "program": "dft", "known_error": "On compounds of Ce, Yb and the actinides in our tests, it told rightly whether a magnet has a net moment or is an antiferromagnet in 29 of 41, and gave moments to 30 of 43 that have no magnetic order. Its competing phases and elements may have used any of our builds. Put on one zero, their energies agreed within 0.13 meV per atom in nine of ten, but about one magnetic run in fifty ended in another state."}, "notes": ["The moments are spins alone, and a site's is that within a sphere whose radius is about 0.4 of its atom's shortest bond.", "A label such as S2 counts that element's sites, in the structure's order.", "The polarisation is averaged over about 0.1 eV.", "r²SCAN leaves the 4f electron of trivalent Ce at the Fermi level, which can make an insulator a metal. A partly filled 4f shell has several states in r²SCAN, and a calculation can end in one that is up to 0.1 eV per atom above the lowest.", "Without a U, r²SCAN+rVV10 can turn an insulating sulfide or selenide with moments into a metal, as r²SCAN did GaV₄S₈ in our tests, though most such metals had no gap in HSE06 either.", "r²SCAN+rVV10 can give a metal moments that are too large, or that the real one lacks, and can choose the wrong order.", "The moment on Ce is the spin alone, without the orbital moment, which opposes the spin and is usually larger."], "caution": "Some of these results are doubtful; see the notes after them.", "values": {"magnetic_order": "ferromagnetic", "kind_of_order_is_decided_in_this_method": false, "net_moment_μB_per_formula_unit": 2.0, "magnetisation_T": 0.13, "site_moments_μB": {"Ce": 0.96, "V": 0.89, "S2": -0.03}, "spin_polarisation_at_fermi_level_percent": 100, "whole_band_gap_of_the_insulating_spin_eV": 2.24, "list_of_orders": [{"order": "parallel spins", "energy_meV_per_magnetic_atom": 0}, {"order": "spins opposed in none of the V–V pairs at 5.30 Å, none at 5.91 Å, all at 6.13 Å and all of the Ce–V pairs at 7.12 Å", "energy_meV_per_magnetic_atom": 1.1}, {"order": "spins opposed in half of the V–V pairs at 5.30 Å, half at 5.91 Å, half at 6.13 Å and none of the Ce–V pairs at 7.12 Å", "energy_meV_per_magnetic_atom": 4.9}, {"order": "spins opposed in all of the V–V pairs at 5.30 Å, all at 5.91 Å, none at 6.13 Å and all of the Ce–V pairs at 7.12 Å", "energy_meV_per_magnetic_atom": 7.4}, {"order": "Ce opposed to V (spins opposed in none of the V–V pairs at 5.30 Å, none at 5.91 Å, none at 6.13 Å and all of the Ce–V pairs at 7.12 Å)", "energy_meV_per_magnetic_atom": 26}]}, "structure": {"cell": {"a": 6.697, "b": 6.431, "c": 8.618, "beta": 107.99}, "sites": [["K", "2e", 0.2216, 0.25, 0.4334], ["Ce", "2e", 0.2629, 0.25, 0.946], ["V", "2e", 0.7129, 0.25, 0.81], ["S", "2e", 0.9078, 0.25, 0.0689], ["S", "2e", 0.9167, 0.25, 0.6546], ["S", "4f", 0.4897, 0.5084, 0.7754]], "relaxed_in": "r²SCAN+rVV10", "starting_structure": "a calculated one from the Alexandria database"}, "ground_state": {"method": "r²SCAN+rVV10", "program": "dft", "energy_above_hull_meV_per_atom": 78}, "notes_on_the_results": {"notes": ["By their coarse meshes of k-points, the list's energies can be several meV off.", "The magnetic order is undecided, since the lowest states are too close to rank with confidence. One of them has opposed spins and no net moment, and the values are for another.", "This is the lowest state found from 28 collinear starts. The list's distances and energies, per Ce or V atom, are from rougher runs with fewer k-points, on the structure relaxed from parallel spins. With the full k-points, and relaxed only where that promised a gain, the best other state lies 1.1 meV per Ce or V atom higher. The list leaves out further states, from +5.0 up.", "It is a half-metal, with its gap in the minority spin."]}}